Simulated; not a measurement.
{"material": "amorphous Al₀.₆Lu₀.₄O₁.₅ on GaSb", "family": "amorphous insulators on silicon, germanium and other cubic channels", "design": {"channel": "GaSb", "host": "Al", "guest": "Lu", "share": 0.4, "nitrogen": 0}, "what": "one cell of amorphous Al₀.₆Lu₀.₄O₁.₅", "formula": "Al28Lu18O69", "method": "Quenched from the melt with the learned potential PET-MAD, which also gave the vibrations, and relaxed with its cell in r²SCAN (our DFT code). The gap with vibrations is from one snapshot, so its difference from the gap at rest is noisy. A gap is at Γ. It passes over one filled level for every 20 anions, and up to as many empty ones that are spread over fewer than ten atoms. The optical permittivity is from r²SCAN in VASP.", "check_against_measurements": {"summary": "This method failed its check, against internal photoemission from one group on 12 channels and photoemission from seven groups on silicon. Between channels, a change in the insulator's conduction edge over the channel's valence edge was 0.68 eV off (root mean square), where 0.5 was allowed and predicting no change gives 0.70. A change of insulator was 0.69 eV off for electrons, against 0.64, and 0.87 for holes, against 0.92. Without silica, both were about twice as far off as predicting no change. Against internal photoemission, the conduction edges of insulators other than silica lay 0.5 eV too low on silicon, on average, and 0.5 eV too high on germanium. Barriers for holes were 0.7 eV too high on average, and Al₂O₃'s and HfO₂'s on silicon 0.9 to 2.3 eV too high. Nine of the alloy channels weren't compared, SiGe among them. The channel's gap, which the barrier for electrons subtracts, is unchecked, as are the density, the permittivity and the bonds.", "properties": {}}, "caveats": ["By our own rule, a cell is partly crystallised if its cations' strongest Bragg peak is over half a perfect crystal's. Glassy ones have 0.15 to 0.4 of it, and some lie between.", "The hybrid's gaps of these glasses can miss those of real films by about 2 eV either way. Silica's is 9.9 eV against a measured 8.9 (Afanas'ev and Stesmans, 2000)."], "quench_ps": 13.8, "partly_crystallised": false, "density_g_cm3": 5.765, "optical_permittivity_zz": 3.059, "gap_ev": {"r2scan": 4.433, "hse06": 5.558, "dielectric_dependent_pbe0": 7.045, "dielectric_dependent_pbe0_with_vibrations": 6.771}, "cations": {"Al": {"anions_around": 4.393, "median_bond_angstrom": 1.8}, "Lu": {"anions_around": 6.444, "median_bond_angstrom": 2.248}}, "largest_force_left_ev_angstrom": 0.057, "structure_from_learned_potential": {"lattice_angstrom": [[11.348, 0.0, 0.0], [0.0, 11.348, 0.0], [0.0, 0.0, 11.348]], "sites_fractional": [["O", 0.4131, 0.6031, 0.7956], ["O", 0.6984, 0.1015, 0.4566], ["O", 0.6222, 0.0549, 0.2205], ["O", 0.208, 0.6244, 0.4903], ["Al", 0.0582, 0.3123, 0.6073], ["O", 0.5225, 0.3903, 0.8204], ["O", 0.4549, 0.1267, 0.484], ["Al", 0.8796, 0.9737, 0.2445], ["Lu", 0.5011, 0.2041, 0.8533], ["Al", 0.7349, 0.9486, 0.4723], ["O", 0.9006, 0.6679, 0.6811], ["Al", 0.8391, 0.6612, 0.3866], ["Al", 0.341, 0.0303, 0.4421], ["O", 0.2043, 0.3885, 0.9129], ["Al", 0.9146, 0.3362, 0.4108], ["O", 0.741, 0.6784, 0.2655], ["Al", 0.0154, 0.8682, 0.4107], ["Lu", 0.9604, 0.235, 0.119], ["Al", 0.9402, 0.955, 0.6685], ["Al", 0.0699, 0.4128, 0.8312], ["O", 0.8705, 0.5139, 0.34], ["O", 0.1476, 0.4378, 0.6871], ["O", 0.1726, 0.1972, 0.5944], ["O", 0.2914, 0.9757, 0.579], ["Al", 0.0834, 0.6714, 0.0701], ["Lu", 0.5399, 0.9293, 0.7856], ["O", 0.3914, 0.2466, 0.0169], ["O", 0.4048, 0.8099, 0.7315], ["O", 0.954, 0.8553, 0.7828], ["O", 0.0013, 0.0685, 0.754], ["O", 0.186, 0.9923, 0.0638], ["Al", 0.703, 0.353, 0.0098], ["O", 0.1519, 0.2436, 0.1213], ["Lu", 0.688, 0.4429, 0.2651], ["Lu", 0.5903, 0.5618, 0.9079], ["O", 0.0039, 0.3435, 0.2763], ["Lu", 0.0522, 0.5849, 0.5878], ["Al", 0.999, 0.7056, 0.8087], ["O", 0.1745, 0.831, 0.4078], ["O", 0.8172, 0.3724, 0.1152], ["O", 0.4582, 0.6526, 0.0165], ["O", 0.3875, 0.9559, 0.3126], ["O", 0.5507, 0.5243, 0.3615], ["O", 0.2125, 0.6166, 0.0065], ["Al", 0.2987, 0.9714, 0.9614], ["Lu", 0.3742, 0.531, 0.4421], ["O", 0.0272, 0.7614, 0.9607], ["O", 0.6176, 0.5641, 0.6944], ["O", 0.8472, 0.9027, 0.3776], ["O", 0.1384, 0.747, 0.1959], ["Lu", 0.3612, 0.2719, 0.5582], ["Lu", 0.3386, 0.5855, 0.1371], ["Al", 0.7684, 0.7424, 0.6434], ["Lu", 0.2728, 0.7863, 0.587], ["O", 0.971, 0.5594, 0.1016], ["Lu", 0.5743, 0.7066, 0.3882], ["O", 0.3914, 0.0471, 0.8626], ["O", 0.6346, 0.779, 0.718], ["O", 0.2104, 0.0954, 0.379], ["O", 0.5857, 0.088, 0.7041], ["Al", 0.9917, 0.1896, 0.8569], ["Al", 0.1836, 0.6817, 0.3391], ["O", 0.6704, 0.7099, 0.0139], ["Al", 0.2314, 0.256, 0.9903], ["O", 0.832, 0.1202, 0.2171], ["O", 0.3473, 0.2447, 0.7436], ["O", 0.5994, 0.9287, 0.9647], ["O", 0.1483, 0.1594, 0.8948], ["O", 0.8009, 0.9057, 0.6086], ["O", 0.8155, 0.8921, 0.1295], ["O", 0.448, 0.6926, 0.5374], ["O", 0.2819, 0.3683, 0.4302], ["O", 0.5688, 0.8183, 0.1915], ["Al", 0.097, 0.1064, 0.4865], ["Al", 0.5381, 0.9451, 0.2827], ["Al", 0.5917, 0.1495, 0.5616], ["Lu", 0.2075, 0.9291, 0.2344], ["O", 0.979, 0.3356, 0.9549], ["O", 0.5844, 0.2776, 0.2362], ["Al", 0.7214, 0.7692, 0.1443], ["Lu", 0.326, 0.4372, 0.7801], ["O", 0.0281, 0.9628, 0.2782], ["Al", 0.6947, 0.1762, 0.3041], ["O", 0.3785, 0.8525, 0.0123], ["Al", 0.5064, 0.683, 0.6857], ["O", 0.7703, 0.3044, 0.365], ["O", 0.6602, 0.2109, 0.9699], ["O", 0.6002, 0.8944, 0.4175], ["Al", 0.4752, 0.3237, 0.13], ["Lu", 0.2009, 0.3409, 0.2725], ["O", 0.581, 0.299, 0.5878], ["Al", 0.5587, 0.4257, 0.6694], ["O", 0.358, 0.4072, 0.1896], ["O", 0.759, 0.4663, 0.9186], ["Lu", 0.0384, 0.9493, 0.9278], ["O", 0.9849, 0.212, 0.4814], ["O", 0.0275, 0.9696, 0.5351], ["O", 0.9831, 0.4233, 0.5225], ["O", 0.5783, 0.4294, 0.0684], ["Lu", 0.2357, 0.0809, 0.7392], ["O", 0.2067, 0.9145, 0.8451], ["O", 0.1461, 0.6999, 0.7264], ["O", 0.1405, 0.5314, 0.2733], ["Al", 0.9025, 0.4755, 0.9797], ["Al", 0.5257, 0.7971, 0.0358], ["Al", 0.9907, 0.4975, 0.2434], ["O", 0.4133, 0.4484, 0.6094], ["O", 0.9812, 0.7119, 0.4232], ["O", 0.7353, 0.6937, 0.4971], ["Lu", 0.2925, 0.7284, 0.8758], ["O", 0.9153, 0.1039, 0.9753], ["O", 0.9921, 0.5464, 0.8638], ["O", 0.343, 0.6678, 0.3038], ["O", 0.9895, 0.2995, 0.746], ["Lu", 0.7175, 0.0485, 0.0494]]}, "structure_after_r2scan": {"lattice_angstrom": [[10.957, -0.134, 0.012], [-0.134, 11.693, -0.107], [0.012, -0.107, 11.264]], "sites_fractional": [["O", 0.4022, 0.5969, 0.7841], ["O", 0.7066, 0.0946, 0.4577], ["O", 0.6228, 0.0547, 0.218], ["O", 0.2054, 0.627, 0.4869], ["Al", 0.0527, 0.3045, 0.6044], ["O", 0.5303, 0.396, 0.8228], ["O", 0.4684, 0.1372, 0.4843], ["Al", 0.8857, 0.9886, 0.2554], ["Lu", 0.5112, 0.2054, 0.8386], ["Al", 0.7317, 0.9446, 0.4763], ["O", 0.8926, 0.6583, 0.6835], ["Al", 0.8287, 0.6682, 0.3902], ["Al", 0.3581, 0.0283, 0.4478], ["O", 0.2073, 0.3852, 0.9101], ["Al", 0.9068, 0.3248, 0.413], ["O", 0.7449, 0.7005, 0.2642], ["Al", 0.0131, 0.8657, 0.4205], ["Lu", 0.9496, 0.2467, 0.1161], ["Al", 0.9331, 0.9428, 0.6778], ["Al", 0.0669, 0.406, 0.8286], ["O", 0.8505, 0.5248, 0.343], ["O", 0.1468, 0.4291, 0.6826], ["O", 0.16, 0.186, 0.5965], ["O", 0.3117, 0.9723, 0.5843], ["Al", 0.0936, 0.6694, 0.0788], ["Lu", 0.5376, 0.928, 0.782], ["O", 0.3904, 0.244, 0.0116], ["O", 0.4014, 0.8018, 0.7317], ["O", 0.9441, 0.8442, 0.7915], ["O", 0.9923, 0.0554, 0.764], ["O", 0.1889, 0.9874, 0.0653], ["Al", 0.6901, 0.3663, 0.004], ["O", 0.1445, 0.2481, 0.1237], ["Lu", 0.679, 0.4338, 0.2662], ["Lu", 0.613, 0.5874, 0.884], ["O", 0.986, 0.3559, 0.2753], ["Lu", 0.046, 0.576, 0.585], ["Al", 0.9991, 0.6996, 0.808], ["O", 0.1769, 0.8312, 0.4109], ["O", 0.8086, 0.3843, 0.1136], ["O", 0.475, 0.6627, 0.9961], ["O", 0.3903, 0.9554, 0.3118], ["O", 0.5387, 0.5314, 0.3415], ["O", 0.2328, 0.6144, 0.0323], ["Al", 0.3021, 0.9695, 0.957], ["Lu", 0.3681, 0.5267, 0.4462], ["O", 0.0553, 0.7518, 0.956], ["O", 0.6194, 0.5634, 0.6821], ["O", 0.8471, 0.9033, 0.3786], ["O", 0.123, 0.7594, 0.2042], ["Lu", 0.3408, 0.2605, 0.5439], ["Lu", 0.3853, 0.5756, 0.1348], ["Al", 0.7587, 0.7314, 0.647], ["Lu", 0.2682, 0.7869, 0.5886], ["O", 0.9681, 0.5657, 0.102], ["Lu", 0.5607, 0.7108, 0.3735], ["O", 0.397, 0.0489, 0.8604], ["O", 0.631, 0.7612, 0.7432], ["O", 0.2285, 0.0979, 0.3924], ["O", 0.594, 0.0798, 0.7024], ["Al", 0.9887, 0.1811, 0.8553], ["Al", 0.1854, 0.6859, 0.335], ["O", 0.694, 0.7247, 0.0056], ["Al", 0.2284, 0.2578, 0.9909], ["O", 0.8352, 0.1281, 0.2244], ["O", 0.3524, 0.2391, 0.7316], ["O", 0.6136, 0.9339, 0.9567], ["O", 0.1479, 0.1599, 0.8947], ["O", 0.7891, 0.8953, 0.6145], ["O", 0.8353, 0.9083, 0.1287], ["O", 0.4444, 0.6877, 0.5342], ["O", 0.2546, 0.3732, 0.4362], ["O", 0.5745, 0.8243, 0.1804], ["Al", 0.0892, 0.0964, 0.4745], ["Al", 0.5426, 0.9426, 0.2765], ["Al", 0.6082, 0.1541, 0.5685], ["Lu", 0.2072, 0.9351, 0.2406], ["O", 0.9748, 0.3415, 0.9543], ["O", 0.5743, 0.269, 0.2376], ["Al", 0.7391, 0.7834, 0.1403], ["Lu", 0.333, 0.4271, 0.7744], ["O", 0.0358, 0.9891, 0.3109], ["Al", 0.6882, 0.1732, 0.3077], ["O", 0.3876, 0.8543, 0.9961], ["Al", 0.4983, 0.6772, 0.6823], ["O", 0.7558, 0.3022, 0.3723], ["O", 0.6609, 0.2207, 0.9721], ["O", 0.5937, 0.8932, 0.4154], ["Al", 0.4682, 0.3162, 0.1306], ["Lu", 0.1868, 0.3613, 0.269], ["O", 0.63, 0.2919, 0.6199], ["Al", 0.5751, 0.4197, 0.6686], ["O", 0.3535, 0.4038, 0.1907], ["O", 0.7575, 0.475, 0.9174], ["Lu", 0.032, 0.942, 0.9352], ["O", 0.982, 0.2054, 0.469], ["O", 0.0275, 0.9639, 0.5468], ["O", 0.9711, 0.4123, 0.5261], ["O", 0.5668, 0.433, 0.0802], ["Lu", 0.2337, 0.0767, 0.7372], ["O", 0.2019, 0.9175, 0.8414], ["O", 0.1427, 0.6968, 0.7209], ["O", 0.1259, 0.5428, 0.2788], ["Al", 0.9045, 0.4794, 0.9807], ["Al", 0.5404, 0.8043, 0.0224], ["Al", 0.9723, 0.5059, 0.246], ["O", 0.4288, 0.4256, 0.595], ["O", 0.9733, 0.7163, 0.4375], ["O", 0.718, 0.697, 0.4978], ["Lu", 0.2878, 0.7228, 0.88], ["O", 0.9106, 0.1084, 0.9786], ["O", 0.997, 0.5423, 0.8606], ["O", 0.3487, 0.6676, 0.2968], ["O", 0.9853, 0.2878, 0.746], ["Lu", 0.7218, 0.0593, 0.0459]]}, "run_times": ["r²SCAN and HSE06 on the channel's crystal in our DFT code (8 atoms): 64 s on 16 vCPUs (AMD EPYC).", "melt, quench and vibrations of the glass with PET-MAD, 6 runs (115 atoms): 1,601 to 2,385 s each on 4 vCPUs (AMD EPYC, Intel Xeon).", "r²SCAN relaxation of the glass in our DFT code, 6 runs (115 atoms): 140 to 464 s each on 16 vCPUs (AMD EPYC, Intel Xeon).", "levels of the glass in our DFT code, once with HSE06 and twice with dielectric-dependent PBE0, 6 runs (115 atoms): 364 to 655 s each on 16 vCPUs (AMD EPYC, Intel Xeon).", "melt and quench of the insulator on the channel with PET-MAD, 10 runs (270 atoms): 720 to 1,387 s each on 16 vCPUs (AMD EPYC, Intel Xeon).", "r²SCAN relaxation of the stack in our DFT code, 10 runs (270 atoms): 341 to 865 s each on 16 vCPUs (AMD EPYC, Intel Xeon)."]}